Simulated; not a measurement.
{"formula": "CuNbN2", "space_group": "R-3m", "property": "relaxed structure and formation energy", "method": {"name": "r²SCAN", "program": "dft", "known_error": "On compounds other than oxides and halides in our tests, it missed measured formation enthalpies by 0.06 eV per atom and volumes by 1.6% on average. Its competing phases and elements may have used one too. Put on one zero, their energies agreed within 0.13 meV per atom in nine of ten, but about one magnetic run in fifty ended in another state."}, "notes": ["The hull is built from a list of measured and predicted phases of these elements, in the same method. Most of those were relaxed by a learned potential and then loosely by DFT, which in a few left the potential's cell as it was.", "In our tests the cohesive energies of 22 transition metals missed by 0.4 eV per atom on average, and a compound carries its elements' errors in proportion.", "The formation energy is relative to fcc Cu, bcc Nb and N₂ molecules.", "Our list of phases has no other structure of this formula, so none was compared."], "caution": "Some of these results are doubtful; see the notes after them.", "values": {"formation_energy_eV_per_atom": -0.581, "energy_above_hull_meV_per_atom": 137, "cohesive_energy_eV_per_atom": 5.56, "band_gap_eV": 0.46, "gap_is_direct": false, "least_direct_gap_eV": 0.78, "density_g_per_cm3": 6.18, "volume_Å3_per_atom": 12.38, "magnetic_order": "none", "dimensions_of_bonding": 3, "is_polar": false, "nearest_neighbours_Å": {"Cu–N": 1.84, "Nb–N": 2.1}, "neighbours": {"Cu": "2 N at 1.84 Å (180° apart)", "Nb": "6 N at 2.10 Å and 6 Nb at 3.14 Å [NbN₆ octahedron, angles 83 to 97°]", "N": "1 Cu at 1.84 Å and 3 Nb at 2.10 Å"}, "shortest_distances_of_other_pairs_Å": {"Cu–Cu": 3.14, "Cu–Nb": 3.41}, "lowest_mixture_of_other_formulas": [{"formula": "Nb3N5", "space_group": "Cmcm", "share_of_atoms": 0.667, "formation_energy_eV_per_atom": -1.075, "structure_is_from": "the Materials Project"}, {"formula": "Cu", "share_of_atoms": 0.25}, {"formula": "N2", "space_group": "Pa-3", "share_of_atoms": 0.083, "formation_energy_eV_per_atom": -0.016, "structure_is_from": "the Materials Project"}], "energy_above_that_mixture_meV_per_atom": 137}, "measured": ["Measured: optical gap 1.3 eV (optical absorption onset)."], "structure": {"cell": {"a": 3.145, "c": 17.35}, "sites": [["Cu", "3a", 0, 0, 0], ["Nb", "3b", 0, 0, 0.5], ["N", "6c", 0, 0, 0.1058]], "relaxed_in": "r²SCAN", "before_relaxation": {"source": "a calculated one from the Materials Cloud three-dimensional crystals database, as copied in the data set Massive Atomic Diversity", "space_group": "R-3m", "cell": {"a": 3.121, "c": 17.317}, "sites": [["Cu", "3a", 0, 0, 0], ["Nb", "3b", 0, 0, 0.5], ["N", "6c", 0, 0, 0.1053]]}}, "notes_on_the_results": {"notes": ["A learned potential took the relaxation's first steps, and DFT finished it. Its relaxation looked for no distortion of lower symmetry, except any that an order of spins or orbitals brings. A separate calculation of its harmonic phonons, in the same method, gave an imaginary mode. That may mean that the crystal would distort at 0 K. These values are for the structure as given.", "With a gap as narrow as this crystal's, r²SCAN can put the wrong valley lowest, as it does in Ge.", "Through its 6 N, Nb shares edges with 6 Nb. That count leaves out Cu.", "No moments survive from a start with parallel spins.", "The band gap is indirect, from the zone-boundary point k = (0, 0, 1.5) to the zone-boundary point k = (0.5, 0, 0.5). The least direct gap lies at the zone-boundary point k = (0.5, 0, 0.5). Here k is in the reciprocal axes of the conventional cell.", "In r²SCAN, a gap as narrow as this crystal's is often half the real one, or less."]}, "run_times": {"relaxation_and_ground_state": ["r²SCAN single point, 2 runs (4 atoms): 4 s (196 k-points, spin-polarised) and 5 s (864 k-points) on 4 vCPUs.", "r²SCAN relaxation (4 atoms, 400 k-points, 6 steps): 6 s on 4 vCPUs (AMD EPYC).", "r²SCAN single point with band energies, 3 runs (4 atoms, 500 k-points): from 3 s (bands at 27 k-points) to 4 s (bands at 18 k-points) on 4 vCPUs, summing to 11 s.", "Together these used 1.7 vCPU-minutes."]}}